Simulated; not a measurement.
{"reaction": "SiMe3(O2CH) → SiMe3 + O2CH", "what": "Loss of O2CH from (formato)trimethylsilane as a radical, in the gas", "ligands": {"Me": "methyl", "O2CH": "formato"}, "about": "Each species is calculated as one uncharged molecule in vacuum, in its lowest form found, whatever its form in a real solid, liquid or vapour. Molecules are chosen to fill series, and some have never been made.", "series": ["Loss of O2CH from MMe3(O2CH) as a radical, in the gas", "Loss of X from SiMe3X as a radical, in the gas", "Loss of O2CH from Si(O2CH)Z3 as a radical, in the gas"], "method": {"program": "The DFT code, in Gaussian basis sets, with all electrons and scalar relativity (X2C).", "structures": "Shapes, conformers and spins were searched with the learned potential OrbMol-v2. The lowest few of each spin were then relaxed in PBE0-D3(BJ), which also gave the harmonic vibrations. That used x2c-TZVPPall on C and H, and the energies' basis on other atoms.", "energies": "Single points on those structures, each with a search for lower electronic states, in x2c-TZVPPall (quadruple zeta from K on) with added diffuse functions, and with no counterpoise correction. Open shells are unrestricted, and so is a singlet where that lowers it. Each species has the spin that is lowest in ωB97M-V, which is the main method. ωB97M(2) is a double hybrid.", "CCSD(T)": "On restricted Hartree–Fock orbitals, in x2c-TZVPPall, plus MP2's change on going to x2c-QZVPPall with added diffuse functions. Hf to Hg instead have cc-pwCVTZ-PP and cc-pwCVQZ-PP, with core potentials. The valence is correlated, with any shells just under it, and the rest is frozen. It isn't extrapolated to a complete basis. Where CCSD(T)'s reference wasn't Hartree–Fock's lowest determinant, both runs of MP2 kept that reference, by maximum overlap. ", "thermal_terms": "An ideal gas at 1 bar, of rigid rotors with PBE0-D3(BJ)'s unscaled harmonic vibrations. The entropy of modes under about 100 cm⁻¹ is damped by Grimme's formula. Only one conformer counts, so entropies and free energies of floppy molecules are rough. All the methods share these terms, and the spin–orbit shift.", "charges_and_bond_orders": "Intrinsic charges and spin populations come from the DFT code's own form of intrinsic atomic orbitals, and bond orders are Wiberg–Mayer indices in similar orbitals.", "spin_orbit_coupling": "Only degenerate radicals' first-order lowering is counted, from their PBE0 orbitals, or for a free atom from the DFT code's built-in PBE atom."}, "check_against_measurements": "This reaction counts as unchecked, as the check had too few cases like it. On 36 measured main-group bond enthalpies (nearly all to H, halogens or alkyls, and none of them to Ga or In), ωB97M-V is off by a mean of 10 kJ/mol (3.1%), and passes the marks that were set beforehand.", "check_of_the_search": "Of 139 random reactions that were searched again, with 2.5 times the effort and other random starts, 0 of 263 species and 2 of 32 saddles came out over 4 kJ/mol lower. The largest fall in a barrier was 41 kJ/mol (13%). The reaction enthalpies moved by a mean of 0.1 kJ/mol (0.04%). That leaves out 1 whose repeat hadn't ended.", "doubts": ["Some of these results are doubtful; see the notes after them."], "products_less_reactants": {"enthalpy_at_298_K_kJ_per_mol": {"ωB97M-V": 532.2, "PBE0-D3(BJ)": 488.0, "r²SCAN-D4": 468.4, "ωB97M(2)": 525.6, "CCSD(T)": 526.5}, "agreement": "The 5 values agree on its sign. They span 64 kJ/mol, or 12% of ωB97M-V's.", "its_parts_kJ_per_mol": {"ωB97M-V electronic energy": 553.6, "spin–orbit shift": 0.0, "PBE0-D3(BJ) zero-point energy": -24.2, "heating to 298 K": 2.8}, "PBE0-D3(BJ)_entropy_at_298_K_J_per_mol_K": 175, "ωB97M-V_Gibbs_energy_at_1_bar_kJ_per_mol": {"298 K": 480, "500 K": 444, "700 K": 407}, "D3(BJ)_dispersion's_part_of_PBE0's_value_kJ_per_mol": 9.4}, "the_broken_bond_in_PBE0-D3(BJ)": {"ligand": "O2CH", "binds": "by 1 of its 2 possible donor atoms", "distances_Å": {"Si–O": [1.715, 2.983]}, "sum_of_those_bonds'_orders": 0.68, "relaxed_force_constant_N_per_m": 318, "ligand's_intrinsic_charge_e": -0.52, "ligand's_Bader_charge_e": -0.86, "electronic_energy_to_part_the_unrelaxed_fragments_kJ_per_mol": 523, "their_relaxation_afterwards_kJ_per_mol": {"the rest": -2, "the ligand": -12}}, "ceilings_on_the_rate": {"method": "A rough ceiling, as no path was searched: the equilibrium constant, times the rate at which the two products would rejoin if every collision of hard spheres 5 Å across did so, and at most kT/h. A barrier to rejoining, a change of spin or the need to line up makes the real rate lower, perhaps by powers of ten. It's the forward rate alone, in the high-pressure limit, so a small molecule at a reactor's pressure can be far slower, and a surface far faster. The rates aren't checked against measurements, and an error of 10 kJ/mol changes one 8-fold at 300 °C. The methods share their entropies, whose error can be tenfold too, and isn't in the spread.", "200 °C": {"log10_of_the_rate_per_s": {"ωB97M-V": -39.6, "PBE0-D3(BJ)": -34.8, "r²SCAN-D4": -32.6, "ωB97M(2)": -38.9, "CCSD(T)": -39.0}, "spread_across_methods_in_powers_of_ten": 7.0, "in_ωB97M-V": {"set_by": "the products' parting", "ΔH_kJ_per_mol": 532, "log10_of_the_prefactor_of_exp(−ΔH/RT)_per_s": 19.1}}, "300 °C": {"log10_of_the_rate_per_s": {"ωB97M-V": -29.4, "PBE0-D3(BJ)": -25.4, "r²SCAN-D4": -23.6, "ωB97M(2)": -28.8, "CCSD(T)": -28.9}, "spread_across_methods_in_powers_of_ten": 5.8, "in_ωB97M-V": {"set_by": "the products' parting", "ΔH_kJ_per_mol": 531, "log10_of_the_prefactor_of_exp(−ΔH/RT)_per_s": 19.0}}, "400 °C": {"log10_of_the_rate_per_s": {"ωB97M-V": -22.2, "PBE0-D3(BJ)": -18.8, "r²SCAN-D4": -17.3, "ωB97M(2)": -21.7, "CCSD(T)": -21.8}, "spread_across_methods_in_powers_of_ten": 4.9, "in_ωB97M-V": {"set_by": "the products' parting", "ΔH_kJ_per_mol": 531, "log10_of_the_prefactor_of_exp(−ΔH/RT)_per_s": 19.0}}}, "species": [{"species": "SiMe3(O2CH)", "name": "(formato)trimethylsilane", "formula": "C4H10O2Si", "spin": "singlet", "starts_relaxed": {"by the learned potential": 32, "by DFT, until clearly higher": 2}, "in_PBE0-D3(BJ)": {"bonds_to_the_centre": [{"ligand": "Me", "count": 3, "distances_Å": {"Si–C": 1.858}, "bond_order": 0.89, "relaxed_force_constant_N_per_m": 298, "ligand's_intrinsic_charge_e": -0.29}, {"ligand": "O2CH", "count": 1, "binds": "by 1 of its 2 possible donor atoms", "distances_Å": {"Si–O": [1.715, 2.983]}, "sum_of_those_bonds'_orders": 0.68, "relaxed_force_constant_N_per_m": 318, "ligand's_intrinsic_charge_e": -0.52}], "angles_degrees": {"C–Si–C": [112, 113], "C–Si–O": [102, 109]}, "centre's_charge_e": {"intrinsic": 1.37, "Bader": 2.94}, "dipole_moment_D": 2.1, "highest_filled_level_eV": -8.14, "orbital_gap_eV": 7.88, "zero_point_energy_kJ_per_mol": 355.1, "entropy_at_298_K_J_per_mol_K": 409, "strongest_harmonic_infrared_bands_[cm⁻¹,km/mol]": [[869, 251], [877, 150], [1256, 428], [1277, 97], [1800, 311]], "atoms_Å": "Si 0.000 0.000 0.000; C -0.926 -1.326 0.914; H -1.880 -1.545 0.429; H -1.139 -1.003 1.936; H -0.342 -2.246 0.959; C -1.004 1.556 -0.156; H -1.207 1.982 0.829; H -0.475 2.308 -0.746; H -1.962 1.359 -0.641; C 1.675 0.334 0.732; H 1.572 0.728 1.746; H 2.222 1.072 0.141; H 2.267 -0.581 0.776; O 1.401 -2.326 -1.235; C 0.860 -1.563 -1.987; O 0.191 -0.478 -1.636; H 0.862 -1.690 -3.080"}}, {"species": "SiMe3", "name": "trimethylsilicon", "formula": "C3H9Si", "spin": "doublet", "⟨S²⟩_in_ωB97M-V": 0.751, "starts_relaxed": {"by the learned potential": 16, "by DFT, until clearly higher": 1}, "in_PBE0-D3(BJ)": {"bonds_to_the_centre": [{"ligand": "Me", "count": 3, "distances_Å": {"Si–C": 1.879}, "bond_order": 0.93, "relaxed_force_constant_N_per_m": 273, "ligand's_intrinsic_charge_e": -0.28}], "angles_degrees": {"C–Si–C": [110]}, "centre's_charge_e": {"intrinsic": 0.85, "Bader": 2.1}, "centre's_intrinsic_spin_population": 0.89, "dipole_moment_D": 0.73, "highest_filled_level_eV": -5.2, "orbital_gap_eV": 3.71, "zero_point_energy_kJ_per_mol": 287.4, "entropy_at_298_K_J_per_mol_K": 337, "strongest_harmonic_infrared_bands_[cm⁻¹,km/mol]": [[725, 30], [860, 192], [1261, 46], [3029, 30], [3112, 22]], "atoms_Å": "Si 0.000 0.000 0.000; C 0.054 0.152 1.872; H -0.564 -0.611 2.349; H 1.072 0.048 2.250; H -0.323 1.133 2.182; C 1.090 1.308 -0.794; H 0.731 2.309 -0.529; H 1.080 1.225 -1.882; H 2.124 1.222 -0.457; C -1.767 0.159 -0.618; H -2.412 -0.603 -0.177; H -2.173 1.140 -0.350; H -1.819 0.059 -1.704"}}, {"species": "O2CH", "name": "the neutral radical of the formato ligand", "formula": "CHO2", "smiles": "[O]C=O", "spin": "doublet", "⟨S²⟩_in_ωB97M-V": 0.756}], "notes_on_the_results": {"doubts": ["CCSD(T) is unsure for O2CH, whose T1 diagnostic is 0.050.", "The DFT code warned of O2CH in CCSD(T) (other roots, reference not lowest), so that method's value is less sure."]}, "run_times": ["search over shapes, conformers and spins, with the learned potential OrbMol-v2, 3 runs (4 to 17 atoms): 10 to 64 s each on 4 vCPUs (AMD EPYC).", "PBE0-D3(BJ) relaxations and vibrations, in the DFT code (17 atoms): 86 s on 8 vCPUs (AMD EPYC).", "single points in four functionals, with PBE0's charges and bond orders, in the DFT code (17 atoms): 93 s on 8 vCPUs (Intel Xeon).", "PBE0-D3(BJ) relaxations and vibrations, in the DFT code, 2 runs (4 to 13 atoms): 30 to 54 s each on 4 vCPUs (AMD EPYC).", "single points in four functionals, with PBE0's charges and bond orders, in the DFT code, 2 runs (4 to 13 atoms): 21 to 47 s each on 4 vCPUs (AMD EPYC).", "CCSD(T) in a triple-zeta basis, and MP2 in a quadruple-zeta one, in the DFT code, 2 runs (13 to 17 atoms): 43 to 221 s each on 16 vCPUs (AMD EPYC, Intel Xeon).", "CCSD(T) in a triple-zeta basis, and MP2 in a quadruple-zeta one, in the DFT code, 2 runs (4 atoms): 28 to 47 s each on 4 vCPUs (AMD EPYC, Intel Xeon).", "PBE0-D3(BJ) single points of the two unrelaxed fragments, in the DFT code (13 atoms): 6 s on 4 vCPUs (AMD EPYC)."]}